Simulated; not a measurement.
{"formula": "Ag2CdSiTeSe3", "space_group": "Cm", "property": "Seebeck coefficient against doping and temperature", "of": {"carriers": "electrons"}, "method": {"name": "Boltzmann equation at a constant relaxation time, on HSE06's bands with spin–orbit coupling, as our own script fitted them to its levels and r²SCAN's", "program": "The DFT code and BoltzTraP2 26.3.1", "known_error": "In our tests on 16 doped crystals with gaps under 1 eV in r²SCAN, it missed 66 measured coefficients by 20 μV/K in the median, and nine in ten by under 70."}, "notes": ["BoltzTraP2 interpolated the bands from 488 k-points that symmetry leaves distinct, and misses further points near the edges by about 1 meV.", "Each mass is that of one parabolic band with as many electrons and the same conductivity or Seebeck coefficient.", "The values without an axis are for grains of all orientations side by side. In so low a symmetry the axes are the conductivity's principal ones, which are found anew at each doping and temperature.", "While one sign of carrier conducts, the coefficient depends on how the relaxation time changes with energy, and not on its length. The second set of values has scattering in proportion to the density of states, which in doped crystals missed measurements by more, nearly always falling short, and sometimes had the wrong sign.", "Doping only moves the Fermi level in the static crystal's bands, which is crude at 10²¹ per cm³. Phonon drag and polarons are left out, and whether the crystal can be so doped or so heated isn't calculated.", "The remaining notes are on the crystal's structure and ground state.", "r²SCAN+rVV10 puts Cu's and Ag's filled d levels too high, so such a compound's gap is typically 0.6 to 1.1 eV too narrow, and can close."], "caution": "Some of these results are doubtful; see the notes after them.", "structure": {"cell": {"a": 8.453, "b": 8.272, "c": 7.328, "beta": 124.04}, "sites": [["Ag", "4b", 0, 0.2284, 0], ["Cd", "2a", 0.4725, 0, 0.4823], ["Si", "2a", 0.965, 0, 0.4795], ["Te", "2a", 0.3234, 0, 0.7419], ["Se", "2a", 0.8543, 0, 0.7006], ["Se", "4b", 0.3675, 0.2787, 0.2518]], "relaxed_in": "r²SCAN+rVV10", "starting_structure": "a calculated one from the Open Quantum Materials Database"}, "values": {"net_doping_per_cm3": [1e+18, 1e+19, 1e+20, 1e+21], "seebeck_coefficient_microvolt_per_K": {"300 K": [-243, -87, -24, null], "600 K": [-333, -153, -51, null], "900 K": [-390, -204, -80, null]}, "seebeck_coefficient_with_scattering_by_density_of_states_microvolt_per_K": {"300 K": [-194, -51, -5, null], "600 K": [-277, -102, -8, null], "900 K": [-327, -142, -15, null]}, "seebeck_coefficient_by_axis_microvolt_per_K": {"best conducting": {"300 K": [-243, -87, -26, null], "600 K": [-333, -154, -54, null], "900 K": [-392, -206, -87, null]}, "second": {"300 K": [-243, -87, -25, null], "600 K": [-332, -153, -50, null], "900 K": [-390, -203, -79, null]}, "third": {"300 K": [-243, -87, -23, null], "600 K": [-332, -152, -47, null], "900 K": [-389, -202, -74, null]}}, "conductivity_over_relaxation_time_1e18_per_ohm_m_s": {"300 K": [0.19, 1.8, 12, null], "600 K": [0.18, 1.7, 12, null], "900 K": [0.16, 1.5, 11, null]}, "conductivity_over_relaxation_time_by_axis_1e18_per_ohm_m_s": {"best conducting": {"300 K": [0.2, 1.9, 13, null], "600 K": [0.19, 1.8, 13, null], "900 K": [0.17, 1.6, 13, null]}, "second": {"300 K": [0.19, 1.8, 12, null], "600 K": [0.18, 1.7, 12, null], "900 K": [0.16, 1.6, 11, null]}, "third": {"300 K": [0.18, 1.7, 11, null], "600 K": [0.17, 1.5, 11, null], "900 K": [0.15, 1.4, 10, null]}}, "undoped_seebeck_coefficient_microvolt_per_K": {"900 K": -435}, "undoped_seebeck_coefficient_with_scattering_by_density_of_states_microvolt_per_K": {"900 K": -639}, "undoped_seebeck_coefficient_by_axis_microvolt_per_K": {"best conducting": {"900 K": -211}, "second": {"900 K": -585}, "third": {"900 K": -610}}, "undoped_conductivity_over_relaxation_time_1e18_per_ohm_m_s": {"900 K": 0.0048}, "undoped_conductivity_over_relaxation_time_by_axis_1e18_per_ohm_m_s": {"best conducting": {"900 K": 0.006}, "second": {"900 K": 0.0043}, "third": {"900 K": 0.004}}, "undoped_carriers_of_each_sign_per_cm3": {"900 K": 2.5e+16}, "fermi_level_above_the_conduction_band_bottom_eV": {"300 K": [0.0, 0.11, 0.43, null], "600 K": [-0.07, 0.09, 0.42, null], "900 K": [-0.16, 0.05, 0.4, null]}, "conductivity_mass_in_electron_masses": {"300 K": [0.15, 0.16, 0.23, null], "600 K": [0.16, 0.17, 0.24, null], "900 K": [0.17, 0.18, 0.25, null]}, "seebeck_mass_in_electron_masses": {"300 K": [0.14, 0.14, 0.18, null], "600 K": [0.14, 0.15, 0.18, null], "900 K": [0.15, 0.15, 0.2, null]}, "highest_power_factor_over_relaxation_time_1e10_W_per_m_K2_s": {"300 K": 1.5, "600 K": 3.9, "900 K": 8.2}, "doping_at_that_power_factor_per_cm3": {"300 K": 4e+18, "600 K": 1e+19, "900 K": 1e+20}, "seebeck_coefficient_at_that_power_factor_microvolt_per_K": {"300 K": -132, "600 K": -136, "900 K": -74}, "with_a_coefficient_of_at_least_100_microvolt_per_K": {"highest_power_factor_over_relaxation_time_1e10_W_per_m_K2_s": {"900 K": 7.3}, "doping_at_that_power_factor_per_cm3": {"900 K": 3e+19}, "seebeck_coefficient_at_that_power_factor_microvolt_per_K": {"900 K": -126}}, "gap_of_these_bands_eV": 1.2}, "ground_state": {"method": "r²SCAN+rVV10", "program": "dft", "energy_above_hull_meV_per_atom": 62, "magnetic_order": "none"}, "notes_on_the_results": {"notes": ["The bands are r²SCAN's, corrected by a fit to HSE06's own levels at 39 k-points. Near the edges the fit misses a point that is left out of it by about 2 meV, on average.", "The bands have a gap of 1.20 eV, against a gap of 0.69 eV in r²SCAN with spin–orbit coupling.", "Within 0.3 eV of their bottom, the conduction bands have minima at Γ (one valley).", "The undoped values hang on the gap, and the coefficient above all on the assumption that electrons and holes have the same relaxation time. At 900 K they hold only for a perfect crystal, since a real one's defects can outnumber so few carriers. At 300 and 600 K the gap is too wide for the sums to give them.", "A null Seebeck coefficient at one doping is where the Fermi level would lie over 0.5 eV beyond the gap, which wasn't calculated.", "The highest power factor is sought among the dopings of 10¹⁷ to 10²¹ per cm³ that give the coefficient the carriers' own sign, and leave the Fermi level within 0.5 eV of the gap. At 900 K it is still rising at one of those limits. At 900 K its coefficient is under 100 μV/K in size, so the carriers' own conduction of heat would leave a poor thermoelectric."]}, "run_times": {"this_property": ["r²SCAN single point, 2 runs (8 atoms): 11 s (45 k-points) and 22 s (180 k-points) on 4 vCPUs (AMD EPYC).", "r²SCAN single point with band energies (8 atoms, 120 k-points, bands at 195 k-points): 22 s on 16 vCPUs (AMD EPYC).", "r²SCAN single point with band energies, 2 runs (8 atoms, 120 k-points, bands at 15 k-points): 28 to 32 s each on 4 vCPUs (Intel Xeon).", "r²SCAN+SOC single point with band energies, 9 runs (8 atoms, 100 k-points): from 18 s (bands at 8 k-points) to 46 s (bands at 116 k-points) on 16 vCPUs (AMD EPYC), summing to 4.8 min.", "Gaussian-process model of a hybrid's correction to the bands, 3 runs: 3 s each on 4 vCPUs (AMD EPYC), summing to 9 s.", "HSE06+SOC single point with band energies, 2 runs (8 atoms, 16 k-points, light settings): 2.4 min (bands at 13 k-points) and 2.5 min (bands at 18 k-points) on 16 vCPUs (AMD EPYC).", "BoltzTraP2, band interpolation and Boltzmann transport (8 atoms, 10 bands, 488 irreducible k-points): 29 s on 4 vCPUs (AMD EPYC).", "BoltzTraP2, band interpolation and search for valleys (8 atoms, 10 bands, 488 irreducible k-points): 25 s on 4 vCPUs (AMD EPYC).", "Together these used 2.9 vCPU-hours."]}}